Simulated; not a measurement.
{"formula": "CuScSnSe2S", "space_group": "Cmcm", "property": "dielectric response", "method": {"name": "r²SCAN perturbation theory, at 0 K", "program": "dft", "known_error": "In our tests against measurements, in r²SCAN, electronic permittivities over 5, in transition metals' compounds, were typically 16% too high (12 crystals)."}, "notes": ["In our tests on crystals that have gaps under 1.5 eV and no Pb or Bi, the electronic permittivity was up to 40% off.", "Our six compounds of Cu had electronic permittivities 15 to 38% too high.", "The indices and the reflectance, at normal incidence, hold well below the gap and above the vibrations, and the polarisability is by Clausius and Mossotti's relation. A single permittivity is a mean over directions, and the single index and the reflectance follow from the mean electronic permittivity. The principal indices are listed lowest first, and the birefringence is their spread.", "Tensors have x along a and y in the plane of a and b, and a Born tensor is that of the atom at its site's listed position, with a row for each direction of the field.", "The listed frequencies are harmonic, at Γ and transverse, with each degenerate set given once, and a negative one is imaginary. Stability away from Γ wasn't calculated.", "The values leave out spin–orbit coupling.", "The remaining notes are on the crystal's structure and ground state.", "r²SCAN puts Cu's and Ag's filled d levels too high, so such a compound's gap is typically 0.6 to 1.1 eV too narrow, and can close."], "caution": "Some of these results are doubtful; see the notes after them.", "structure": {"cell": {"a": 3.887, "b": 13.186, "c": 9.775}, "sites": [["Cu", "4c", 0, 0.4755, 0.25], ["Sc", "4a", 0, 0, 0], ["Sn", "4c", 0, 0.7403, 0.25], ["Se", "8f", 0, 0.3604, 0.0574], ["S", "4c", 0, 0.0724, 0.25]], "relaxed_in": "r²SCAN", "starting_structure": "a calculated one from the Open Quantum Materials Database"}, "values": {"static_permittivity": null, "electronic_permittivity": 13.3, "ionic_permittivity": null, "refractive_index": 3.64, "principal_refractive_indices": [3.603, 3.646, 3.681], "birefringence": 0.078, "reflectance_below_the_gap": 0.324, "electronic_polarisability_Å3_per_formula_unit": 24.0, "static_permittivity_tensor": null, "electronic_permittivity_tensor": [[13.3, 0, 0], [0, 13.0, 0], [0, 0, 13.5]], "born_charges_e": [{"site": "Cu", "mean": 0.66, "tensor": [[0.55, 0, 0], [0, 1.0, 0], [0, 0, 0.43]]}, {"site": "Sc", "mean": 4.29, "tensor": [[4.61, 0, 0], [0, 3.78, 0.5], [0, -0.7, 4.48]]}, {"site": "Sn", "mean": 5.17, "tensor": [[5.17, 0, 0], [0, 5.2, 0], [0, 0, 5.15]]}, {"site": "Se", "mean": -3.44, "tensor": [[-3.72, 0, 0], [0, -3.46, 0.42], [0, 1.0, -3.14]]}, {"site": "S", "mean": -3.25, "tensor": [[-2.9, 0, 0], [0, -3.06, 0], [0, 0, -3.79]]}], "infrared_active_frequencies_cm-1": [-54, -49, 65, 74, 86, 107, 131, 171, 172, 173, 221, 230, 242, 245, 251, 252], "permittivity_that_each_adds": null, "other_optical_frequencies_cm-1": [-49, 49, 56, 69, 82, 93, 93, 115, 121, 134, 152, 171, 190, 190, 241, 250, 271], "highest_polar_longitudinal_frequency_cm-1": 294}, "ground_state": {"method": "r²SCAN", "program": "dft", "energy_above_hull_meV_per_atom": 61, "magnetic_order": "none"}, "notes_on_the_results": {"notes": ["The least direct gap is only 1.46 eV in r²SCAN, whose gaps are usually too narrow, so the electronic permittivity and the figures that grow with it may be too large. In our tests r²SCAN's ε∞ was 7% above measurement in GaAs, but 29% in Cu₂O, whose band edge has d states.", "The static permittivity is too unsure to count as a result. A vibration at Γ is imaginary, at 54i cm⁻¹, so in r²SCAN the crystal would distort, unless zero-point motion or heat holds it. The ions' response holds only at a minimum. Moving the atoms along the vibration at 54i cm⁻¹ would lower the space group to Ama2. From the electrons and the real vibrations alone, the static permittivity would be 24.1 along a, 71.1 along b and 26.0 along c, with a mean of 40.4. That leaves out a polar vibration that came out imaginary or at zero, so a real crystal's value may be far higher for a field along that vibration's dipole.", "The lowest optical vibration's kinetic energy is 69% Sn and 23% Se, and the highest one's 95% S.", "The structure's symmetry forbids piezoelectricity."]}, "run_times": {"this_property": ["r²SCAN DFPT Γ-point phonons, permittivity and Born charges with their ground state (12 atoms, 96 k-points, further k-points of its own for the field's response): 2.5 min on 16 vCPUs (Intel Xeon)."]}}